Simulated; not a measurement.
{"property": "formation energy and charge levels of a defect in a 2D semiconductor or insulator", "host": "monolayer ZrSe₂ (1T)", "formula": "ZrSe2", "defect": "Re on a site of Zr beside an adatom of H", "symbol": "Re_Zr–H_ad", "series": ["Atoms on a site of Zr, beside an adatom of H, in monolayer ZrSe₂, with what is put in changing", "Monolayers with Re on the site of a cation beside H as an adatom, with the host changing"], "method": "Plane-wave PAW DFT in our DFT code, on a free-standing monolayer that repeats only in its plane, with no symmetry and no vibrations. r²SCAN+rVV10 made 118 rough relaxations in a cell of 36 sites at one k-point, from different sites, remade bonds, random moves and net spins, and from the lowest neutral shapes among 120 relaxations in a learned potential. The search had no starts from the learned potential PET-MAD. In 3,051 other cases its starts gave a neutral form over 0.1 eV (4% of a typical gap) below the other first starts' in 1.0%, and such a form of another defect in 2.4%. That test covered only neutral states. r²SCAN+rVV10 relaxed the lowest few at each charge in the main cell of 108 sites at Γ, and HSE06, which has no dispersion here, relaxed the lowest few of those, and each charge's shape at the next. r²SCAN+rVV10 also tried HSE06's lowest. rev-vdW-DF2 relaxed only r²SCAN+rVV10's lowest, or failing that HSE06's. Each of these three functionals has its own lattice, which is held. Forces were brought under 0.025 eV/Å. The charges from −2 to +2 were tried. The screened hybrid is a single point on HSE06's structure. It is r²SCAN with a share of exact exchange that follows the sheet's calculated screening, from 7% at short range to 100% at long range. Spin–orbit coupling is only in the values that name it, which are single points with any moment along the normal. Each listed charge's lowest state in the main cell was tested by our DFT code's search for lower electronic states. A charged cell is corrected to a lone defect by our own form of the dielectric-slab correction (after Komsa and others, Phys. Rev. X 4, 031044), with r²SCAN+rVV10's static polarisabilities and the far atoms' potentials.", "lab_check_and_known_error": "This kind missed its lab check for levels, sites and ionisation energies, and passed it for the type of doping. The levels were measured by tunnelling in Mo and W dichalcogenides on substrates, while these sheets are free, and are themselves uncertain by 0.1 to 0.35 eV. With spin–orbit shifts added, HSE06's one-electron levels missed 21 measured depths by 0.30 eV on average (14% of the gap, against a mark of 10%), mostly by being shallower, and ordered 87% of clearly different pairs rightly. Its charge transition levels missed 12 by 0.29 eV (15%), the screened hybrid's by 0.27 (14%), and both ordered only 55% rightly. HSE06 had the measured type of doping in 24 of 26 cases, and the site, shape or spin in 10 of 14, some of them measured on thicker crystals, and two hosts' ionisation energies missed by 3% on average. Before doubtful measurements were set aside those were 25 of 29, 10 of 15 and, for three hosts, 6%. No formation energy was checked against a measurement. In r²SCAN+rVV10, and mostly in Mo and W dichalcogenides, a cell about twice as large moved formation energies and levels by 0.02 eV on average (under 1% of the mean energy or gap), though a shallow carrier's can move by 0.2. In that functional VASP repeated 49 formation energies to 0.02 eV on average (0.7% of their mean size), and 99 levels to under 0.01 eV (0.3% of the gap). In 59 cases from across this kind, a search with three times the starts found an HSE06 state that was over 0.1 eV lower (4% of a typical gap) at 10 of 195 charges, by up to 0.85 eV, though at none in a Mo or W dichalcogenide.", "definitions": "A defect counts as named while its guests stay near their sites and no other atom leaves its own by most of a bond. Other defects of the same atoms, such as swaps, weren't searched in full. Charge transition levels are thermodynamic, between the lowest shapes and spins found at each charge, and include the weakly screened energy of charging a sheet in vacuum. Of the band gaps, only the screened hybrid's and G₀W₀'s have that energy too, so a level just beyond another method's edge (a negative depth) can be inside a free sheet's gap. The screened hybrid's depths can be a few tenths of an eV too large, as its gap is mostly wider than G₀W₀'s and lacks spin–orbit coupling. A substrate or a dielectric would narrow the gap, and make donors and acceptors shallower. A carrier spreads over the cell if its mean weight on the outer half of the atoms is over 60% of that on all. A charge that is only such a carrier isn't counted, and a method that doesn't hold a charge has no value for its levels. A defect that is positive at mid-gap acts as a donor, and one that is negative as an acceptor, while a neutral one may still be a deep trap. There two charges are given where a level lies within 0.1 eV, and a neutral defect's spread carrier counts as given up. The screening length is 2π times the in-plane polarisability. One-electron levels are Kohn–Sham eigenvalues above that method's valence band, aligned by the far atoms with no charge correction. They're among the ten bands on either side of the last filled one, less those that spread over the cell. Without spin or spin–orbit coupling each holds two electrons. HSE06's solid reservoirs have r²SCAN+rVV10's cells, which are scaled to its own minimum unless they hold layers, chains or molecules. In a limit that is rich in one of the host's elements, the monolayer sets the other's, and no further compound is considered. A method in which the monolayer is unstable against its elements has no such limits. Heights count from the bent sheet, and nearest atoms are in Å from the defect's middle, with z along the normal. Moments are Hirshfeld's. A small v is a vacancy.", "notes": ["HSE06 suits metals poorly, so its formation energies that rest on metallic Re are less sure, though the levels don't rest on that. In HSE06, r²SCAN+rVV10 and rev-vdW-DF2 that metal has a cohesion of about 6.8, 8.0 and 8.1 eV an atom.", "In HSE06 the level to the charge +2 lies well inside the valence band, and isn't listed."], "host_values": {"lattice_constants_Å": {"HSE06": [3.792], "r²SCAN+rVV10": [3.793], "rev-vdW-DF2": [3.777]}, "bonds_in_HSE06_Å": {"Zr–Se": [2.69]}, "band_gap_eV": {"HSE06": 1.21, "screened hybrid": 1.82, "r²SCAN+rVV10": 0.84, "rev-vdW-DF2": 0.46, "r²SCAN+rVV10 with spin–orbit coupling": 0.69, "G₀W₀ from r²SCAN, on HSE06's structure": 1.74}, "valence_band_from_the_vacuum_eV": {"HSE06": -6.18, "screened hybrid": -6.5, "r²SCAN+rVV10": -5.99, "rev-vdW-DF2": -5.76, "r²SCAN+rVV10 with spin–orbit coupling": -5.83}, "static_screening_length_in_r²SCAN+rVV10_Å": 169.1, "carriers_trapped_by_the_perfect_sheet": {"about": "In the same cells and methods, the sheet with no defect was searched for a pair of holes or of electrons that traps itself, from joined atoms and broken bonds, and in HSE06 for a single carrier, from a few distortions. A positive depth means that they are lower trapped than in the band, and a negative one that the state is metastable. No barrier to trapping was calculated, and none of this was checked against a measurement.", "states": [{"carriers": "two holes", "structure_in_HSE06": "Of the host's atoms, these have drawn together: Se–Se from 3.79 to 2.39 Å. Of the host's atoms, these have drawn apart: Se–Zr from 2.69 to 3.69 Å (×2). The sheet bends by 0.3 Å across the cell.", "transition": "(+2/0)", "above_the_valence_band_eV": {"HSE06": -0.48, "screened hybrid": -0.25, "r²SCAN+rVV10": -0.73}}]}, "formation_energy_eV_per_formula_unit": {"HSE06": -4.71, "r²SCAN+rVV10": -4.49, "rev-vdW-DF2": -3.9}}, "formation_energy_when_neutral_eV": {"from hcp Re, H₂ gas and hcp Zr": {"HSE06": 4.94, "r²SCAN+rVV10": 5.18, "rev-vdW-DF2": 4.89}, "on the two limits": "They are lower bounds, since a guest's own compounds with the host's elements may form first, which can raise them by several eV.", "Zr-rich, with Re from hcp Re and H from H₂ gas": {"HSE06": 4.94, "r²SCAN+rVV10": 5.18, "rev-vdW-DF2": 4.89}, "Se-rich, with Re from hcp Re and H from H₂ gas": {"HSE06": 0.23, "r²SCAN+rVV10": 0.7, "rev-vdW-DF2": 0.99}}, "energy_to_part_it_into_its_two_neutral_defects_eV": {"HSE06": 0.58, "r²SCAN+rVV10": 0.52, "rev-vdW-DF2": 0.52}, "charge_with_the_Fermi_level_at_mid_gap": {"HSE06": "0", "screened hybrid": "0", "r²SCAN+rVV10": "0", "rev-vdW-DF2": "0 or -1"}, "charges_stable_within_the_gap": {"HSE06": [1, 0, -1], "screened hybrid": [1, 0, -1, -2]}, "charge_transition_levels": [{"transition": "(+1/0)", "from_the_vacuum_eV": {"HSE06": -5.68, "screened hybrid": -5.75, "r²SCAN+rVV10": -5.76, "rev-vdW-DF2": -5.83, "r²SCAN+rVV10 with spin–orbit coupling": -5.73}, "above_the_valence_band_eV": {"HSE06": 0.49, "screened hybrid": 0.75, "r²SCAN+rVV10": 0.23, "rev-vdW-DF2": -0.07, "r²SCAN+rVV10 with spin–orbit coupling": 0.11}, "below_the_conduction_band_eV": {"HSE06": 0.71, "screened hybrid": 1.08, "r²SCAN+rVV10": 0.61, "rev-vdW-DF2": 0.52, "r²SCAN+rVV10 with spin–orbit coupling": 0.58}}, {"transition": "(0/-1)", "from_the_vacuum_eV": {"HSE06": -5.19, "screened hybrid": -5.21, "r²SCAN+rVV10": -5.22, "rev-vdW-DF2": -5.45, "r²SCAN+rVV10 with spin–orbit coupling": -5.24}, "above_the_valence_band_eV": {"HSE06": 0.99, "screened hybrid": 1.29, "r²SCAN+rVV10": 0.77, "rev-vdW-DF2": 0.32, "r²SCAN+rVV10 with spin–orbit coupling": 0.59}, "below_the_conduction_band_eV": {"HSE06": 0.22, "screened hybrid": 0.53, "r²SCAN+rVV10": 0.08, "rev-vdW-DF2": 0.14, "r²SCAN+rVV10 with spin–orbit coupling": 0.1}}, {"transition": "(-1/-2)", "from_the_vacuum_eV": {"HSE06": -4.93, "screened hybrid": -4.96, "r²SCAN+rVV10": -4.98, "rev-vdW-DF2": -5.2, "r²SCAN+rVV10 with spin–orbit coupling": -4.97}, "above_the_valence_band_eV": {"HSE06": 1.25, "screened hybrid": 1.53, "r²SCAN+rVV10": 1.01, "rev-vdW-DF2": 0.57, "r²SCAN+rVV10 with spin–orbit coupling": 0.86}, "below_the_conduction_band_eV": {"HSE06": -0.05, "screened hybrid": 0.29, "r²SCAN+rVV10": -0.17, "rev-vdW-DF2": -0.11, "r²SCAN+rVV10 with spin–orbit coupling": -0.17}}], "agreement_of_the_methods": "HSE06, r²SCAN+rVV10 and rev-vdW-DF2 agree on the sign of the formation energy from the elements, and span 0.29 eV, or 6% of the largest. HSE06, screened hybrid, r²SCAN+rVV10 and rev-vdW-DF2 agree on its charge at mid-gap, though a level lies close to there. From the vacuum, the 4 functionals' (+1/0) levels span 0.15 eV, or 12% of HSE06's gap. From the vacuum, the 4 functionals' (0/-1) levels span 0.26 eV, or 22% of HSE06's gap. From the vacuum, the 4 functionals' (-1/-2) levels span 0.27 eV, or 22% of HSE06's gap.", "states": [{"charge": 1, "method": "HSE06", "net_spin_μB": 3, "structure": "One Re lies 0.21 Å sideways from a site of Zr, with 6 Se at 2.51, 2.55 (×2) and 2.60 (×3) Å and 4 Zr at 3.60 (×2) and 3.76 (×2) Å. One H lies 1.24 Å beyond the sheet's outer plane of atoms, with 1 Se at 1.47 Å. The Re and the H are 3.47 Å apart.", "largest_moments_μB": ["Re 2.18", "Se 0.13", "Se 0.10", "Se 0.10", "Se 0.07", "Se 0.07"], "Bader_charges_e": ["Re +1.08", "H -0.01"], "one_electron_levels_in_the_gap_eV": {"HSE06": ["1.12: down, empty, 51% on Zr, 36% on Se, 12% on Re"], "r²SCAN+rVV10 with spin–orbit coupling": ["0.56: empty", "0.63: empty"]}, "charge_correction_eV": 0.44, "nearest_atoms": ["Re 0.91 0.52 -0.04", "H -0.91 -0.52 2.73", "Se -1.04 -0.60 1.27", "Se 2.61 1.51 -1.60", "Se 0.73 -1.60 -1.51", "Se -1.02 1.43 -1.51", "Se 2.56 -0.62 1.53", "Se 0.75 2.52 1.54", "Zr 4.51 0.42 0.01", "Zr 2.62 3.69 0.01", "Zr -1.15 3.67 -0.05", "Zr 2.61 -2.84 -0.06", "Zr -3.22 0.52 -0.17", "Zr -1.16 -3.06 -0.17", "Se -3.06 2.58 1.50", "Se 0.70 -3.95 1.50"], "next_states_found": [{"higher_by_eV": {"HSE06": 0.19}, "net_spin_μB": 3, "structure": "One Re lies 0.15 Å sideways from a site of Zr, with 6 Se at 2.56 (×3), 2.58 (×2) and 2.61 Å and 4 Zr at 3.64, 3.66, 3.72 and 3.78 Å. One H lies 0.28 Å beyond the sheet's outer plane of atoms, leaning from its nearest atom, with 1 Se at 1.49 Å. Of the host's atoms, these have drawn apart: Se–Zr from 2.69 to 3.34 Å. The Re and the H are 3.30 Å apart."}, {"higher_by_eV": {"HSE06": 0.43}, "net_spin_μB": 3, "structure": "One Re lies 0.12 Å along the normal and 0.22 Å sideways from a site of Zr, with 5 Se at 2.43 and 2.55 (×4) Å and 4 Zr at 3.63 (×2) and 3.79 (×2) Å. From it, that site's other neighbours are 1 Se at 3.28 Å. One H lies 1.76 Å along the normal and 0.96 Å sideways from a site of Zr, with 1 Se at 1.50 Å. The Re and the H are 2.22 Å apart."}]}, {"charge": 0, "method": "HSE06", "net_spin_μB": 2, "structure": "One Re lies 0.26 Å along the normal from a site of Zr, with 1 H at 1.61 Å, 6 Se at 2.61 (×3) and 2.63 (×3) Å and 6 Zr at 3.77 Å. One H lies 1.88 Å along the normal from a site of Zr, with 1 Re at 1.61 Å. The Re and the H are 1.62 Å apart.", "largest_moments_μB": ["Re 1.56", "Se 0.05", "Se 0.05", "Se 0.05"], "Bader_charges_e": ["Re +1.01", "H -0.06"], "one_electron_levels_in_the_gap_eV": {"HSE06": [], "r²SCAN+rVV10 with spin–orbit coupling": ["0.58: empty", "0.63: empty"]}, "nearest_atoms": ["Re 0.00 0.00 0.34", "H 0.00 0.00 1.96", "Se 0.00 2.24 1.67", "Se 1.94 -1.12 1.67", "Se -1.94 -1.12 1.67", "Se 0.00 -1.99 -1.38", "Se 1.73 1.00 -1.38", "Se -1.73 1.00 -1.38", "Zr -1.89 3.25 0.04", "Zr 1.88 3.25 0.04", "Zr 3.76 0.01 0.04", "Zr -1.87 -3.26 0.04", "Zr 1.87 -3.26 0.04", "Zr -3.76 0.01 0.04"], "next_states_found": [{"higher_by_eV": {"HSE06": 0.13}, "net_spin_μB": 2, "structure": "One Re lies 0.06 Å along the normal and 0.36 Å sideways from a site of Zr, with 6 Se at 2.54 (×2), 2.56, 2.58, 2.60 and 2.67 Å and 4 Zr at 3.20, 3.50, 3.65 and 3.82 Å. One H lies 1.20 Å beyond the sheet's outer plane of atoms, with 1 Se at 1.47 Å. Around a taken site of Zr, Se–Se has closed from 3.82 to 3.35 Å. The Re and the H are 3.51 Å apart."}]}, {"charge": -1, "method": "HSE06", "net_spin_μB": 1, "structure": "One Re lies 0.19 Å along the normal and 0.10 Å sideways from a site of Zr, with 1 H at 1.62 Å, 6 Se at 2.63 (×2), 2.65 (×2) and 2.68 (×2) Å and 6 Zr at 3.54 (×2), 3.74 (×2) and 3.77 (×2) Å. One H lies 1.81 Å along the normal and 0.19 Å sideways from a site of Zr, with 1 Re at 1.62 Å. The Re and the H are 1.62 Å apart.", "largest_moments_μB": ["Re 0.84"], "Bader_charges_e": ["Re +0.82", "H -0.08"], "one_electron_levels_in_the_gap_eV": {"HSE06": ["0.29: down, filled, 43% on Re, 36% on Se, 18% on Zr", "1.17: down, empty, 53% on Zr, 35% on Se, 10% on Re"], "r²SCAN+rVV10 with spin–orbit coupling": ["0.00: filled", "0.23: filled", "0.59: empty"]}, "charge_correction_eV": 0.4, "nearest_atoms": ["Re 0.04 0.02 0.26", "H -0.04 -0.02 1.88", "Se -1.88 -1.09 1.76", "Se 0.12 2.27 1.65", "Se 2.03 -1.03 1.66", "Se 1.83 1.05 -1.44", "Se 0.13 -1.96 -1.45", "Se -1.63 1.09 -1.46", "Zr -1.66 -3.08 0.09", "Zr -3.50 0.10 0.08", "Zr 1.96 3.26 0.01", "Zr 3.80 0.06 0.01", "Zr -1.74 3.30 0.05", "Zr 2.00 -3.16 0.06"], "next_states_found": [{"higher_by_eV": {"HSE06": 0.08}, "net_spin_μB": 1, "structure": "One Re lies 0.09 Å along the normal and 0.51 Å sideways from a site of Zr, with 6 Se at 2.53 (×2), 2.56, 2.62 and 2.69 (×2) Å and 4 Zr at 3.09 (×2) and 3.72 (×2) Å. One H lies 1.17 Å beyond the sheet's outer plane of atoms, in line with a site of Se along the normal, with 1 Se at 1.47 Å. Around a taken site of Zr, Se–Se has closed from 3.82 to 3.31 Å (×2). The Re and the H are 3.58 Å apart."}]}, {"charge": -2, "method": "HSE06", "net_spin_μB": 0, "structure": "One Re lies 0.14 Å along the normal and 0.31 Å sideways from a site of Zr, with 1 H at 1.63 Å, 6 Se at 2.61 (×2), 2.65, 2.71 (×2) and 2.74 Å and 4 Zr at 3.29 (×2), 3.58 and 3.60 Å. One H lies 1.77 Å along the normal and 0.29 Å sideways from a site of Zr, with 1 Re at 1.63 Å. The Re and the H are 1.63 Å apart.", "Bader_charges_e": ["Re +0.62", "H -0.09"], "one_electron_levels_in_the_gap_eV": {"HSE06": ["0.13: filled, 41% on Re, 36% on Se, 20% on Zr", "0.24: filled, 38% on Re, 37% on Se, 22% on Zr"], "r²SCAN+rVV10 with spin–orbit coupling": ["0.03 (×2): filled", "0.20 (×2): filled"]}, "charge_correction_eV": 1.62, "nearest_atoms": ["Re -0.01 0.00 0.20", "H 0.01 0.00 1.83", "Se -1.81 -1.03 1.85", "Se 2.10 -0.90 1.64", "Se 0.25 2.28 1.63", "Se 1.90 1.11 -1.42", "Se -1.56 1.16 -1.55", "Se 0.22 -1.93 -1.55", "Zr -1.54 -2.90 0.09", "Zr -3.30 0.13 0.08", "Zr -1.56 3.25 0.06", "Zr 2.02 -2.95 0.05", "Zr 3.93 0.17 -0.01", "Zr 2.10 3.35 0.00"], "next_states_found": [{"higher_by_eV": {"HSE06": 0.2}, "net_spin_μB": 0, "structure": "One Re lies 0.05 Å along the normal and 0.54 Å sideways from a site of Zr, with 6 Se at 2.52, 2.55 (×2), 2.65 and 2.70 (×2) Å and 4 Zr at 3.02 (×2) and 3.54 (×2) Å. One H lies 1.14 Å beyond the sheet's outer plane of atoms, in line with a site of Se along the normal, with 1 Se at 1.47 Å. Around a taken site of Zr, Se–Se has closed from 3.82 to 3.29 Å (×2). Of the host's atoms, these have drawn together: Zr–Zr from 3.79 to 3.38 Å. The sheet bends by 0.1 Å across the cell. The Re and the H are 3.63 Å apart."}]}], "lowest_neutral_shapes_of_the_search": [{"method": "r²SCAN+rVV10, roughly, in the small cell", "above_the_lowest_eV": 0.0, "net_spin_μB": 2, "structure": "One Re lies 0.24 Å along the normal from a site of Zr, with 1 H at 1.61 Å, 6 Se at 2.61 (×3) and 2.64 (×3) Å and 6 Zr at 3.78 Å. One H lies 1.85 Å along the normal from a site of Zr, with 1 Re at 1.61 Å. The Re and the H are 1.61 Å apart."}, {"method": "r²SCAN+rVV10, roughly, in the small cell", "above_the_lowest_eV": 0.23, "net_spin_μB": 2, "structure": "One Re lies 0.06 Å along the normal and 0.37 Å sideways from a site of Zr, with 6 Se at 2.53 (×2), 2.55, 2.60 (×2) and 2.68 Å and 4 Zr at 3.21, 3.49, 3.66 and 3.85 Å. One H lies 1.23 Å beyond the sheet's outer plane of atoms, leaning from its nearest atom, with 1 Se at 1.47 Å. The Re and the H are 3.53 Å apart."}, {"method": "r²SCAN+rVV10, roughly, in the small cell", "above_the_lowest_eV": 0.47, "net_spin_μB": 2, "structure": "One Re lies 0.05 Å along the normal and 0.38 Å sideways from a site of Zr, with 6 Se at 2.55 (×2), 2.57, 2.59, 2.63 and 2.68 Å and 4 Zr at 3.23, 3.58 (×2) and 3.90 Å. One H lies 0.11 Å beyond the sheet's outer plane of atoms, with 1 Se at 1.50 Å and 1 Zr at 2.37 Å. Of the host's atoms, these have drawn apart: Se–Zr from 2.69 to 3.36 Å. The Re and the H are 3.28 Å apart."}, {"method": "r²SCAN+rVV10, roughly, in the small cell", "above_the_lowest_eV": 0.56, "net_spin_μB": 0, "structure": "One Re lies 0.15 Å along the normal and 0.49 Å sideways from a site of Zr, with 6 Se at 2.46 (×2), 2.58, 2.62, 2.67 and 2.69 Å and 4 Zr at 3.15, 3.18 and 3.84 (×2) Å. One H lies 1.25 Å beyond the sheet's outer plane of atoms, leaning from its nearest atom, with 1 Se at 1.47 Å. Around a taken site of Zr, Se–Se has closed from 3.82 to 3.34 Å (×2). The Re and the H are 3.54 Å apart."}], "run_times": ["r²SCAN+rVV10 single point in our DFT code (36 atoms): 15 s on 4 vCPUs (AMD EPYC).", "r²SCAN+rVV10 rough relaxations of the search, up to eight in turn, in our DFT code, 21 runs (37 atoms): 70 to 1,634 s each on 4 vCPUs (AMD EPYC 9755).", "relaxations with a learned potential, and not DFT (37 atoms): 6 s on one shared H100.", "r²SCAN+rVV10 single point in our DFT code, 7 runs (108 to 109 atoms): 99 to 422 s each on 16 vCPUs (AMD EPYC, AMD EPYC 9755).", "r²SCAN+rVV10 relaxation in our DFT code, 14 runs (109 atoms): 277 to 1,626 s each on 16 vCPUs (AMD EPYC 9755).", "HSE06 single point in our DFT code (108 atoms): 17 s on one H200.", "HSE06 relaxation in our DFT code, 18 runs (109 atoms): 17 to 72 s each on one H100.", "HSE06 search for a lower electronic state in our DFT code, 6 runs (109 atoms): 53 to 80 s each on one H100.", "r²SCAN+rVV10 search for a lower electronic state in our DFT code, 5 runs (109 atoms): 795 to 1,385 s each on 16 vCPUs (AMD EPYC 9755).", "screened hybrid single point in our DFT code (108 atoms): 40 s on one H200.", "screened hybrid single point with a search for a lower electronic state in our DFT code, 5 runs (109 atoms): 88 to 219 s each on one H100.", "rev-vdW-DF2 single point in our DFT code (108 atoms): 76 s on 16 vCPUs (AMD EPYC).", "rev-vdW-DF2 relaxation with a search for a lower electronic state in our DFT code, 5 runs (109 atoms): 377 to 716 s each on 16 vCPUs (AMD EPYC 9755, Intel Xeon 6975P-C).", "r²SCAN+rVV10 spin–orbit single point in our DFT code (108 atoms): 14 s on one H200.", "r²SCAN+rVV10 spin–orbit single point with a search for a lower electronic state in our DFT code, 5 runs (109 atoms): 29 to 62 s each on one H100."]}